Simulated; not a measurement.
{"property": "hyperfine couplings of a paramagnetic defect, as ESR and ENDOR would see them", "host": "orthorhombic Si₂N₂O", "formula": "Si2N2O", "defect": "C on a site of N next to P on a site of Si", "symbol": "C_N–P_Si", "charge": 1, "spin_S": "1/2", "method": "Every coupling is calculated by DFT, and not measured, in the plane-wave PAW program VASP 6.6.1 (a patched build), with the tensors as in Szász, Hornos, Marsman and Gali (Phys. Rev. B 88, 075202). Each is under its method's name: the screened hybrid HSE06; DD-PBE0, an unscreened hybrid with a share of 1/ε∞ = 0.311 of exact exchange (with ε∞ from r²SCAN in our DFT code); the meta-GGA r²SCAN; or the GGA PBEsol. With less exact exchange a trapped carrier tends to spread further. The cell has 160 sites, on r²SCAN's lattice from our DFT code, with the Γ point alone, a cutoff of 400 eV and the PAW files C, N, O, P_GW and Si_GW. The starting structure and the spin came from an earlier search over sites, shapes and spins, in r²SCAN and HSE06 in our DFT code. HSE06 relaxed it at that spin, aiming at forces under 0.05 eV/Å. Each method was then made self-consistent at that one structure and spin, from HSE06's orbitals. The contact term includes VASP's perturbative term for the core's polarisation at C, N and O, which VASP finds with a GGA's potential in every method. It leaves out the frozen core's polarisation at P and Si. The calculation is scalar-relativistic, with no spin–orbit coupling, and so has no g shift and no orbital term. It has no vibrations either. Nuclear spins, moments and abundances are from EasySpin's table, after Stone (IAEA INDC(NDS)-0658 and 0650).", "lab_check": "For nuclei other than transition-metal guests' own, the method passed its check against 73 measured couplings of 45 centres: HSE06's median error in a coupling's size was 7%, with 65 within 30%. DD-PBE0's was 7%, r²SCAN's 10% and PBEsol's 19%. HSE06's median error in 16 measured quadrupole couplings' sizes was 8%, and 58 of 71 centres had the point group of their source's model. Signs weren't checked, and many of the measured values were read from abstracts or from others' tables. Another 8 measured centres have no finished calculation.", "known_error": "In tests in HSE06 on a few centres, the largest coupling of the atom with the most spin changed by up to 7% in a cell twice as large (5 centres, in SiC, AlN, Si₃N₄ and HfO₂), by up to 3% with a higher cutoff and finer grids (9 centres), and by under 1% when relaxed further (10). In the first two of those tests, weaker couplings changed by up to 11% and 6%. All of those were at the Γ point. For five more centres in smaller cells of InGaZnO₄, In₂O₃ and ZnO, three of them at a mean-value point, the higher cutoff and finer grids changed none by over 4%. In narrower gaps the spin reaches further, and the errors are larger: for Se⁺ in Si, in PBEsol, 512 sites on a mesh changed the nearest Si's coupling by about 20%, and a weaker one by over a factor of two. Each PAW file was tested on a few small radicals or free ions, against all-electron X2C in PySCF in the same functional, with the coupling's operator by our own code. Each isotope below has VASP's error in a for the worst test with s-like spin, and for the worst with pure p or d spin, whose a comes from polarisation alone, where there was such a test. Those errors are percentages of the all-electron HSE06 value, and a positive one lies on the side away from zero. With p or d spin, much of r²SCAN's and PBEsol's difference from HSE06 in a is this error in the core's treatment, so b and the atoms' spins compare the functionals more fairly. The field gradients weren't tested in that way. Quadrupole couplings of B, Zn, Ga, Ge and In may be somewhat off. Searching 61 defects again, with three times the random moves, found a lower state at 7 of their 183 stable charges (4%).", "definitions": "Couplings are for H = S·A·I, with the state's whole spin S, and include the sign of the isotope's magnetic moment. The isotropic part a is the contact term. The axial part b is half of the dipolar principal value of largest size, so an axial tensor has a + 2b along its axis and a − b across it. At g = 2, 28.0 MHz splits a line by 1 mT. Vzz is the electric field gradient's principal value of largest size, and η is |Vxx − Vyy|/|Vzz|. In the methods other than HSE06, b and Vzz are from the principal values whose axes lie nearest to HSE06's. An atom's spin is the net spin, in electrons, of all the space that is nearer to it than to any other atom, so a vacancy's is shared among its neighbours. The parts by angular momentum are those within its PAW sphere, which misses much of a diffuse orbital and can take in some of a neighbour's. Places are in Å from the defect's middle. They and the axes are in the Cartesian frame of the primitive cell below. A small v is a vacancy.", "structure_in_HSE06": {"in_words": "One C lies on a 3-fold site of N, with 1 P at 1.73 Å and 2 Si at 1.83 to 1.84 Å. One P lies on a 4-fold site of Si, with 1 O at 1.56 Å, 2 N at 1.63 to 1.65 Å and 1 C at 1.73 Å. Those two atoms are 1.73 Å apart.", "atoms_as_element_x_y_z_spin": ["C -0.44 0.64 0.38 0.78", "P 0.44 -0.64 -0.38 0.02", "O 1.95 -0.32 -0.14 0.03", "N 0.07 -0.74 -1.97 0.02", "N 0.09 -2.06 0.37 0.02", "Si -0.86 0.51 2.16 0.01", "Si -0.88 2.25 -0.40 0.01"]}, "spin_on_all_atoms_by_element": {"HSE06": {"C": 0.78, "N": 0.1, "O": 0.07, "P": 0.02, "Si": 0.02}, "DD-PBE0": {"C": 0.8, "N": 0.09, "O": 0.07, "P": 0.02, "Si": 0.02}, "r²SCAN": {"C": 0.77, "N": 0.12, "O": 0.08, "P": 0.01, "Si": 0.02}, "PBEsol": {"C": 0.7, "N": 0.16, "O": 0.1, "P": 0.02, "Si": 0.03}}, "isotopes": {"¹³C": {"I": "1/2", "γ/2π_MHz/T": 10.708, "natural_abundance_percent": 1.07, "tests_on_radicals": {"with s-like spin": {"all_electron_a_in_HSE06_MHz": 288, "VASP's_error_percent": {"HSE06": 1, "r²SCAN": 9, "PBEsol": 5}}, "with pure p spin": {"all_electron_a_in_HSE06_MHz": 83.2, "VASP's_error_percent": {"HSE06": 5, "r²SCAN": 40, "PBEsol": 19}}, "VASP's_error_in_b_in_HSE06_percent": 3}}, "³¹P": {"I": "1/2", "γ/2π_MHz/T": 17.251, "natural_abundance_percent": 100.0, "tests_on_radicals": {"with s-like spin": {"all_electron_a_in_HSE06_MHz": 1159, "VASP's_error_percent": {"HSE06": 2, "r²SCAN": -4, "PBEsol": 3}}, "with pure p spin": {"all_electron_a_in_HSE06_MHz": 131, "VASP's_error_percent": {"HSE06": 14, "r²SCAN": -21, "PBEsol": 31}}, "VASP's_error_in_b_in_HSE06_percent": -1}}, "¹⁷O": {"I": "5/2", "γ/2π_MHz/T": -5.774, "Q_barn": -0.0256, "natural_abundance_percent": 0.038, "tests_on_radicals": {"with s-like spin": {"all_electron_a_in_HSE06_MHz": -275, "VASP's_error_percent": {"HSE06": 3, "r²SCAN": 15, "PBEsol": 6}}, "with pure p spin": {"all_electron_a_in_HSE06_MHz": -58.8, "VASP's_error_percent": {"HSE06": 5, "r²SCAN": 69, "PBEsol": 19}}, "VASP's_error_in_b_in_HSE06_percent": 2}}, "²⁹Si": {"I": "1/2", "γ/2π_MHz/T": -8.465, "natural_abundance_percent": 4.6832, "tests_on_radicals": {"with s-like spin": {"all_electron_a_in_HSE06_MHz": -416, "VASP's_error_percent": {"HSE06": 1, "r²SCAN": -5, "PBEsol": 2}}, "with pure p spin": {"all_electron_a_in_HSE06_MHz": -145, "VASP's_error_percent": {"HSE06": 3, "r²SCAN": -15, "PBEsol": 8}}, "VASP's_error_in_b_in_HSE06_percent": -1}}, "¹⁴N": {"I": "1", "γ/2π_MHz/T": 3.078, "Q_barn": 0.02044, "natural_abundance_percent": 99.632, "tests_on_radicals": {"with s-like spin": {"all_electron_a_in_HSE06_MHz": 127, "VASP's_error_percent": {"HSE06": 2, "r²SCAN": 13, "PBEsol": 5}}, "with pure p spin": {"all_electron_a_in_HSE06_MHz": 26.2, "VASP's_error_percent": {"HSE06": 6, "r²SCAN": 67, "PBEsol": 22}}, "VASP's_error_in_b_in_HSE06_percent": 3}}}, "about_the_shells": "No symmetry was imposed on the runs. The approximate point group has those of the crystal's operations that keep the nearby atoms within 0.07 Å (0.2 Å in a flexible network, if its bonds match), and the main spins and their couplings within 15%, in HSE06 or on a mesh if one was run. Spins and tensors are averaged over it, since the supercell and its k-point often have less symmetry than the defect. Where they split like nuclei by more than that, the group found is too low. A shell is the nuclei of one element that lie about as far from the defect's middle and whose principal values match within about 5% of the largest, by symmetry or by chance. Its values are their mean, and its place, neighbours and axis are those of one of them. Only the defect's own atoms, those with the most spin and the most strongly coupled are given, and none that lies nearly as close to the defect's image in the next cell. The values are for one frozen structure, whose spin can be gathered on fewer atoms than ESR finds. A real centre that hops or tunnels between like distortions shows their average, and one on another of the host's sites may differ.", "approximate_point_group": "C1", "shells": [{"nucleus": "¹³C", "count": 1, "role": "the defect's own and the one with the most spin in HSE06", "place_Å": "-0.44 0.64 0.38", "neighbours": "1 P at 1.73 Å and 2 Si at 1.83 to 1.84 Å", "spin_on_each_atom": {"HSE06": 0.784, "DD-PBE0": 0.796, "r²SCAN": 0.768, "PBEsol": 0.698}, "spin_in_its_sphere_in_HSE06": {"s": 0.023, "p": 0.38}, "isotropic_a_MHz": {"HSE06": 67.5, "DD-PBE0": 70.5, "r²SCAN": 118, "PBEsol": 50.1}, "core's_part_of_a_in_HSE06_MHz": -77.8, "axial_b_MHz": {"HSE06": 68.2, "DD-PBE0": 68.9, "r²SCAN": 68.3, "PBEsol": 60.7}, "principal_values_in_HSE06_MHz": [204, -0.85, -0.59], "axis_of_b_in_HSE06": "0.86 0.43 0.25"}, {"nucleus": "³¹P", "count": 1, "role": "the defect's own", "place_Å": "0.44 -0.64 -0.38", "from_the_nearest_atom_with_the_most_spin_Å": 1.73, "neighbours": "1 O at 1.56 Å, 2 N at 1.63 to 1.65 Å and 1 C at 1.73 Å", "spin_on_each_atom": {"HSE06": 0.018, "DD-PBE0": 0.018, "r²SCAN": 0.014, "PBEsol": 0.018}, "spin_in_its_sphere_in_HSE06": {"s": -0.004, "p": -0.008, "d": 0.014}, "isotropic_a_MHz": {"HSE06": -82.4, "DD-PBE0": -86.9, "r²SCAN": -76.8, "PBEsol": -66.6}, "axial_b_MHz": {"HSE06": 3.91, "DD-PBE0": 3.98, "r²SCAN": 3.69, "PBEsol": 3.7}, "principal_values_in_HSE06_MHz": [-90.2, -82.4, -74.5]}, {"nucleus": "¹⁷O", "count": 1, "place_Å": "1.95 -0.32 -0.14", "from_the_nearest_atom_with_the_most_spin_Å": 2.63, "neighbours": "1 P at 1.56 Å and 1 Si at 1.69 Å", "spin_on_each_atom": {"HSE06": 0.031, "DD-PBE0": 0.03, "r²SCAN": 0.034, "PBEsol": 0.037}, "spin_in_its_sphere_in_HSE06": {"s": 0.003, "p": 0.023}, "isotropic_a_MHz": {"HSE06": -25.2, "DD-PBE0": -25.8, "r²SCAN": -26.4, "PBEsol": -22.2}, "core's_part_of_a_in_HSE06_MHz": 3.59, "axial_b_MHz": {"HSE06": -5.22, "DD-PBE0": -5.06, "r²SCAN": -5.75, "PBEsol": -6.0}, "principal_values_in_HSE06_MHz": [-35.6, -20.1, -19.9], "axis_of_b_in_HSE06": "-0.62 0.68 0.39", "quadrupole_coupling_eQVzz/h_MHz": {"HSE06": -7.39, "DD-PBE0": -7.46, "r²SCAN": -7.14, "PBEsol": -6.87}, "η_in_HSE06": 0.13}, {"nucleus": "²⁹Si", "count": 2, "place_Å": "-0.86 0.51 2.16", "from_the_nearest_atom_with_the_most_spin_Å": 1.83, "neighbours": "1 O at 1.62 Å, 2 N at 1.71 to 1.72 Å and 1 C at 1.83 Å", "spin_on_each_atom": {"HSE06": 0.008, "DD-PBE0": 0.007, "r²SCAN": 0.004, "PBEsol": 0.008}, "spin_in_its_sphere_in_HSE06": {"s": -0.004, "p": -0.007, "d": 0.006}, "isotropic_a_MHz": {"HSE06": 33.6, "DD-PBE0": 34.9, "r²SCAN": 34.4, "PBEsol": 27.2}, "axial_b_MHz": {"HSE06": 0.91, "DD-PBE0": 0.97, "r²SCAN": 0.97, "PBEsol": 0.6}, "principal_values_in_HSE06_MHz": [35.4, 33.2, 32.2], "axis_of_b_in_HSE06": "-0.03 -0.05 1.00"}, {"nucleus": "¹⁷O", "count": 1, "place_Å": "-2.44 0.19 2.32", "from_the_nearest_atom_with_the_most_spin_Å": 2.82, "neighbours": "2 Si at 1.62 to 1.63 Å", "spin_on_each_atom": {"HSE06": 0.02, "DD-PBE0": 0.019, "r²SCAN": 0.023, "PBEsol": 0.027}, "spin_in_its_sphere_in_HSE06": {"s": 0.001, "p": 0.016}, "isotropic_a_MHz": {"HSE06": -5.28, "DD-PBE0": -5.62, "r²SCAN": -6.03, "PBEsol": -3.65}, "core's_part_of_a_in_HSE06_MHz": 2.7, "axial_b_MHz": {"HSE06": -3.58, "DD-PBE0": -3.42, "r²SCAN": -4.11, "PBEsol": -4.4}, "principal_values_in_HSE06_MHz": [-12.4, -1.72, -1.68], "axis_of_b_in_HSE06": "-0.43 -0.06 0.90", "quadrupole_coupling_eQVzz/h_MHz": {"HSE06": -5.32, "DD-PBE0": -5.36, "r²SCAN": -5.04, "PBEsol": -4.95}, "η_in_HSE06": 0.13}, {"nucleus": "¹⁴N", "count": 1, "place_Å": "0.06 3.43 0.41", "from_the_nearest_atom_with_the_most_spin_Å": 2.84, "neighbours": "3 Si at 1.71 to 1.74 Å", "spin_on_each_atom": {"HSE06": 0.03, "DD-PBE0": 0.028, "r²SCAN": 0.035, "PBEsol": 0.043}, "spin_in_its_sphere_in_HSE06": {"s": 0.002, "p": 0.021}, "isotropic_a_MHz": {"HSE06": 5.57, "DD-PBE0": 5.65, "r²SCAN": 6.46, "PBEsol": 5.18}, "core's_part_of_a_in_HSE06_MHz": -1.48, "axial_b_MHz": {"HSE06": 1.68, "DD-PBE0": 1.59, "r²SCAN": 2.0, "PBEsol": 2.26}, "principal_values_in_HSE06_MHz": [8.93, 3.91, 3.85], "axis_of_b_in_HSE06": "-0.38 0.91 0.16", "quadrupole_coupling_eQVzz/h_MHz": {"HSE06": -2.16, "DD-PBE0": -2.19, "r²SCAN": -2.03, "PBEsol": -1.92}, "η_in_HSE06": 0.07}, {"nucleus": "¹⁷O", "count": 1, "place_Å": "-2.45 2.51 -0.12", "from_the_nearest_atom_with_the_most_spin_Å": 2.79, "neighbours": "2 Si at 1.61 to 1.63 Å", "spin_on_each_atom": {"HSE06": 0.013, "DD-PBE0": 0.013, "r²SCAN": 0.016, "PBEsol": 0.019}, "spin_in_its_sphere_in_HSE06": {"p": 0.011}, "isotropic_a_MHz": {"HSE06": -0.57, "DD-PBE0": -0.81, "r²SCAN": -0.63, "PBEsol": 0.58}, "core's_part_of_a_in_HSE06_MHz": 1.96, "axial_b_MHz": {"HSE06": -2.64, "DD-PBE0": -2.51, "r²SCAN": -3.07, "PBEsol": -3.4}, "principal_values_in_HSE06_MHz": [-5.84, 2.12, 2.02], "axis_of_b_in_HSE06": "-0.31 0.95 0.00", "quadrupole_coupling_eQVzz/h_MHz": {"HSE06": -5.21, "DD-PBE0": -5.25, "r²SCAN": -4.93, "PBEsol": -4.85}, "η_in_HSE06": 0.02}, {"nucleus": "²⁹Si", "count": 1, "place_Å": "3.60 -0.59 -0.36", "from_the_nearest_atom_with_the_most_spin_Å": 4.29, "neighbours": "1 O at 1.69 Å and 3 N at 1.71 Å", "spin_on_each_atom": {"HSE06": 0.002, "DD-PBE0": 0.002, "r²SCAN": 0.002, "PBEsol": 0.002}, "spin_in_its_sphere_in_HSE06": {"p": 0.001, "d": 0.001}, "isotropic_a_MHz": {"HSE06": -4.03, "DD-PBE0": -3.96, "r²SCAN": -4.32, "PBEsol": -4.66}, "axial_b_MHz": {"HSE06": -0.75, "DD-PBE0": -0.75, "r²SCAN": -0.75, "PBEsol": -0.73}, "principal_values_in_HSE06_MHz": [-5.53, -3.32, -3.23], "axis_of_b_in_HSE06": "1.00 -0.03 -0.09"}], "agreement_between_methods": {"about": "Each is against HSE06. The overlap is 1 − Σ|s − s′|/Σ(|s| + |s′|) over all atoms, and is 1 where their spins are the same. The counts and the mean are over the shells above that have a principal value of 5 MHz or more in HSE06, and the mean is of the changes' sizes, in the principal value whose axis lies nearest to that of HSE06's largest.", "DD-PBE0": {"overlap_of_the_atoms'_spins": 0.99, "shells_with_the_same_sign_of_a": "8 of 8", "same_strongest_shell": true, "mean_change_in_the_largest_principal_value_percent": 2}, "r²SCAN": {"overlap_of_the_atoms'_spins": 0.97, "shells_with_the_same_sign_of_a": "8 of 8", "same_strongest_shell": true, "mean_change_in_the_largest_principal_value_percent": 12}, "PBEsol": {"overlap_of_the_atoms'_spins": 0.91, "shells_with_the_same_sign_of_a": "7 of 8", "same_strongest_shell": true, "mean_change_in_the_largest_principal_value_percent": 11}}, "host_crystal": {"space_group": "Cmc2_1", "primitive_cell_Å": ["0.0000 0.0000 4.8559", "4.4423 2.7505 0.0000", "-4.4423 2.7505 0.0000"], "supercell_matrix": [[-2, 2, 1], [-2, -2, -1], [0, -2, 1]], "nearest_image_Å": 13.5}, "run_times": ["a rough start in PBEsol or PBEsol+U, an HSE06 relaxation, and the couplings in HSE06 and then in the three other methods, in VASP (160 atoms): 4,881 s on 16 vCPUs (Intel Xeon)."]}